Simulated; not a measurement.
{"title": "On amorphous HfF₄, one Hf atom takes 3 C₂H₅ in exchange for the surface's halide", "sort": "ligand exchange", "process": "A model of a step in thermal atomic layer etching. Materials and reagents are varied systematically, so this pair needn't be a known or workable etch.", "surface": "amorphous HfF₄. The reacting atom is one of the top Hf atoms, chosen for its low coordination. It starts with 6 F as neighbours, of which 2 F are terminal.", "notation": "Each energy is that of its equation's right side less the left, so it's negative where energy is released. What isn't in square brackets is a gas.", "series": [{"series": "On fluorides and fluorinated surfaces, a metal atom takes 3 C₂H₅ in exchange for the surface's halide", "what_changes": "the surface", "here": "amorphous HfF₄"}, {"series": "On surfaces of HfF₄, a metal atom takes 3 C₂H₅ in exchange for the surface's halide", "what_changes": "the face or the site", "here": "amorphous HfF₄"}, {"series": "On amorphous HfF₄, one Hf atom takes 3 of an anionic ligand in exchange for the surface's halide", "what_changes": "the ligand", "here": "C₂H₅"}, {"series": "On amorphous HfF₄, one Hf atom takes one C₂H₅ after another", "what_changes": "their number", "here": 3}], "method": {"slab": "The slab is the lowest of 16 melts that were quenched within about 25 ps by the learned potential PET-MAD with D3(BJ). Both its sides were relaxed in r²SCAN+rVV10 before its lowest atoms were held. For this record DFT relaxed all but the 41 held atoms of the slab's 105 (Hf₂₁F₈₄), in a periodic cell of 11.80 by 11.80 Å at 90° (1.39 nm²) that is 30 Å high.", "dft": "Plane-wave PAW DFT in our DFT code, with a cutoff of 570 eV (around which the plane waves fade out), the Γ point alone, Gaussian smearing of 0.02 eV and a dipole correction. Each gas is one molecule in a box, at the same cutoff. Structures were converged on r²SCAN+rVV10's own forces, to 0.03 eV/Å unless a doubt says otherwise, by our optimiser, in which a learned potential only chooses the next point. Each energy is then a single point with a search for lower electronic states, magnetic ones included. The values in HSE06-D3(BJ), rev-vdW-DF2, RPBE and ωB97M-V are such single points on r²SCAN+rVV10's structures, and not those methods' own minima or saddles. RPBE has no dispersion term, so can put a state that dispersion binds, as it does a large adsorbed molecule, far too high.", "search": "Each changed surface was searched with the potential PET-MAD-S 1.6, learned from r²SCAN without spin, with D3(BJ) added, in 432 to 480 relaxations from random starts, short hot dynamics, ligands placed anew and hops of anions. Only forms in which every ligand is whole and bonded to the reacting atom, and no other metal atom has moved by over 1.6 Å, were counted. Those counts include a deeper search, from new starts and with more moves of anions, for the surface with 2 C₂H₅ on its Hf atom and 2 F fewer, the surface with 3 C₂H₅ on its Hf atom and 3 F fewer and the surface without its Hf atom and 4 F. Molecules' shapes and spins were searched with the learned potential OrbMol-v2. DFT relaxed the lowest one or few of each, and its own lowest is given. A lower form may exist."}, "known_errors": ["This sort missed our check against the temperatures at which chlorosilanes and TiCl₄ begin to etch fluoride powders, which tests only an order. Over 17 cases, the energy of an atom's whole removal from one flat face in r²SCAN+rVV10 put 28 of 38 like pairs (74%) in the measured order, where the mark was 75% and chance gives 50%. Those cases rest on seven slabs, and no other ligand or sort of surface was tested.", "A search with twice the effort and another seed led DFT to a form of one of the changed surfaces over 0.1 eV lower in 11 of 46 repeated cases (by up to 1.33 eV). Those repeats were made without any deeper search. On halides, slabs with 1.5 to 2.1 times the atoms changed 12 cases' energies by 0.076 eV on average (2.1% of their mean size), and by at most 0.22. VASP, on the same structures and where it found the same total moments, changed 26 cases' energies by 0.035 eV on average (1.3% of their mean size), and by at most 0.18. A finer k-mesh changed 24 cases' energies by 0.007 eV on average (0.2% of their mean size), and by at most 0.08.", "With two or more ligands on the atom, one search alone can miss a far lower form. ", "Molecules and crystals passed our check of the changes between like cases, against measured or tabulated enthalpies, which include the vibrations that these energies lack. r²SCAN+rVV10's mean errors, with their shares of the enthalpies' mean size, were 0.17 eV (5%) for 19 sublimations of halides, 0.10 eV (9%) for 13 gaseous dimers and adducts, 0.31 eV (33%) for 9 gas reactions that each exchange two to four F for Cl (half of it from InF₃ alone) and 0.33 eV (35%) for 4 reactions that form gaseous acetylacetonates. In the first two groups its values mostly lie above the enthalpies. On r²SCAN+rVV10's structures the four shares were 4, 8, 50 and 52% in HSE06-D3(BJ); 11, 10, 39 and 46% in rev-vdW-DF2; 43, 42, 41 and 53% in RPBE; 4, 5, 35 and 24% in ωB97M-V.", "Energies are electronic ones, extrapolated to no smearing, with no zero-point, thermal or entropy terms and no spin–orbit coupling. They hold for this slab and coverage, and the slab's size wasn't varied for this case.", "These are differences between minima. No barrier was calculated, nor any decomposition of the ligands, and each gas is the one written molecule, though some would condense or form larger ones."], "doubts": ["An amorphous surface has many unlike sites, and this is one site of one small model."], "values": [{"quantity": "energy to take up the last ligand from its acid", "definition": "[the surface with 2 C₂H₅ on its Hf atom and 2 F fewer] + C₂H₆ → [the surface with 3 C₂H₅ on its Hf atom and 3 F fewer] + HF", "eV": {"r²SCAN+rVV10": 2.95, "HSE06-D3(BJ)": 2.91, "rev-vdW-DF2": 2.92, "RPBE": 3.52, "ωB97M-V": 2.84}, "agreement": "The 4 methods with dispersion agree on the sign, and span 0.11 eV, or 4% of r²SCAN+rVV10's value. RPBE, without dispersion, has the same sign as r²SCAN+rVV10."}, {"quantity": "energy for the atom to leave with its ligands", "definition": "[the surface with 3 C₂H₅ on its Hf atom and 3 F fewer] → [the surface without its Hf atom and 4 F] + HfF(C₂H₅)₃", "eV": {"r²SCAN+rVV10": 2.79, "HSE06-D3(BJ)": 2.51, "rev-vdW-DF2": 1.98, "ωB97M-V": 2.91}}, {"quantity": "energy for the atom to leave as its plain halide", "definition": "[the starting surface] → [the surface without its Hf atom and 4 F] + HfF₄", "eV": {"r²SCAN+rVV10": 3.0, "HSE06-D3(BJ)": 2.72, "rev-vdW-DF2": 2.23, "ωB97M-V": 3.05}}, {"quantity": "energy of the whole removal from this site", "definition": "[the starting surface] + 3 C₂H₆ → [the surface without its Hf atom and 4 F] + HfF(C₂H₅)₃ + 3 HF", "eV": {"r²SCAN+rVV10": 10.46, "HSE06-D3(BJ)": 9.86, "rev-vdW-DF2": 9.51, "RPBE": 8.19, "ωB97M-V": 10.37}, "agreement": "The 4 methods with dispersion agree on the sign, and span 0.95 eV, or 9% of r²SCAN+rVV10's value. RPBE, without dispersion, has the same sign as r²SCAN+rVV10."}, {"quantity": "energy to take up the last ligand from another reagent", "definition": "[the surface with 2 C₂H₅ on its Hf atom and 2 F fewer] + Zn(C₂H₅)₂ → [the surface with 3 C₂H₅ on its Hf atom and 3 F fewer] + ZnF(C₂H₅)", "eV": {"r²SCAN+rVV10": 1.63, "HSE06-D3(BJ)": 1.69, "rev-vdW-DF2": 1.65, "RPBE": 2.24, "ωB97M-V": 1.58}, "agreement": "The 4 methods with dispersion agree on the sign, and span 0.11 eV, or 7% of r²SCAN+rVV10's value. RPBE, without dispersion, has the same sign as r²SCAN+rVV10."}, {"quantity": "energy of the whole removal from this site by that reagent", "definition": "[the starting surface] + 3 Zn(C₂H₅)₂ → [the surface without its Hf atom and 4 F] + HfF(C₂H₅)₃ + 3 ZnF(C₂H₅)", "eV": {"r²SCAN+rVV10": 6.51, "HSE06-D3(BJ)": 6.21, "rev-vdW-DF2": 5.71, "RPBE": 4.34, "ωB97M-V": 6.59}, "agreement": "The 4 methods with dispersion agree on the sign, and span 0.88 eV, or 14% of r²SCAN+rVV10's value. RPBE, without dispersion, has the same sign as r²SCAN+rVV10."}], "notes": ["In the search for the surface with 2 C₂H₅ on its Hf atom and 2 F fewer, the learned potential met a form 0.81 eV below its own lowest, in which a ligand broke up or bonded to another atom than a metal's, and which DFT didn't calculate. That potential is unreliable where electrons pass to such a metal: it put a hydride on ZrF₄ 2.2 eV lower with its H moved to an F, which in r²SCAN+rVV10 is 2.7 eV higher.", "With 2 C₂H₅, a form with a ligand on a neighbouring atom may lie lower.", "In the search for the surface with 3 C₂H₅ on its Hf atom and 3 F fewer, the learned potential met a form 1.30 eV below its own lowest, in which a ligand broke up or bonded to another atom than a metal's, and which DFT didn't calculate. That potential is unreliable where electrons pass to such a metal: it put a hydride on ZrF₄ 2.2 eV lower with its H moved to an F, which in r²SCAN+rVV10 is 2.7 eV higher.", "With 3 C₂H₅, a form with a ligand on a neighbouring atom may lie lower."], "states": {"about": "All of these are r²SCAN+rVV10's, unless a key names another method. An atom's number is its place in the cell, and a bonded neighbour is any atom within about 1.3 times the sum of the covalent radii. A slab's gap and edges are those of the whole thin slab at its k-points, surface states and underside included, so they aren't the material's own. Where a molecule has no bound empty level, its LUMO is a state of its box. The dipole is the whole cell's, and is positive where its positive end is on top. Numbers differ from state to state. Positions are those of the reacting atom, its ligands and their bonded neighbours, or of the atoms around a vacancy, with the vacuum along +z.", "each": [{"state": "the starting surface", "formula": "Hf₂₁F₈₄", "bonded_neighbours_Å": {"Hf101": "F58 1.88, F29 1.88, F81 2.06, F43 2.08, F40 2.08, F64 2.14"}, "bonds_that_tie_it_to_the_surface_Å": {"Hf101": [2.06, 2.08, 2.08, 2.14]}, "bader_charges_e": {"Hf101": 2.89}, "gap_eV": {"r²SCAN+rVV10": 6.51, "HSE06-D3(BJ)": 8.09}, "band_edges_from_the_vacuum_eV": {"r²SCAN+rVV10": {"highest_filled": -10.42, "lowest_empty": -3.9}, "HSE06-D3(BJ)": {"highest_filled": -11.54, "lowest_empty": -3.45}}, "dipole_e_Å": 0.31, "positions_Å": "F29 11.54 6.23 16.30; F40 10.16 8.56 15.70; F43 10.86 7.35 13.63; F58 8.60 5.91 16.45; F64 8.46 6.97 13.86; F81 10.44 4.86 14.20; Hf101 9.96 6.53 15.32"}, {"state": "the surface with 2 C₂H₅ on its Hf atom and 2 F fewer", "formula": "Hf₂₁C₄H₁₀F₈₂", "other_starts_relaxed_by_dft_lie_higher_by_eV": [0.04, 0.1, 0.18], "bonded_neighbours_Å": {"Hf99": "F42 2.09, F39 2.11, F79 2.15, F62 2.27, C111 2.15, C104 2.18, C112 2.57, H115 2.21"}, "bonds_that_tie_it_to_the_surface_Å": {"Hf99": [2.09, 2.11, 2.15, 2.27]}, "ligands'_bonds_to_metal_atoms_Å": ["C₂H₅: C104–Hf99 2.18", "C₂H₅: C111–Hf99 2.15, C112–Hf99 2.57"], "rise_from_its_starting_place_Å": 0.09, "bader_charges_e": {"Hf99": 2.55, "C104": -0.49, "C111": -0.43, "sum over the ligands": -0.9}, "gap_eV": {"r²SCAN+rVV10": 3.31, "HSE06-D3(BJ)": 4.38}, "dipole_e_Å": 0.64}, {"state": "the surface with 3 C₂H₅ on its Hf atom and 3 F fewer", "formula": "Hf₂₁C₆H₁₅F₈₁", "other_starts_relaxed_by_dft_lie_higher_by_eV": [0.51, 0.53, 0.65], "bonded_neighbours_Å": {"Hf98": "F56 2.11, F41 2.22, F62 2.22, C110 2.19, C117 2.20, C103 2.31, C104 2.69, H109 2.27, H106 2.32"}, "bonds_that_tie_it_to_the_surface_Å": {"Hf98": [2.11, 2.22, 2.22]}, "ligands'_bonds_to_metal_atoms_Å": ["C₂H₅: C103–Hf87 2.45, C103–Hf98 2.31, C104–Hf98 2.69", "C₂H₅: C110–Hf98 2.19", "C₂H₅: C117–Hf98 2.20"], "rise_from_its_starting_place_Å": 0.14, "bader_charges_e": {"Hf98": 2.5, "C103": -0.59, "C110": -0.49, "C117": -0.48, "sum over the ligands": -1.49}, "gap_eV": {"r²SCAN+rVV10": 3.26, "HSE06-D3(BJ)": 4.36}, "band_edges_from_the_vacuum_eV": {"r²SCAN+rVV10": {"highest_filled": -6.29, "lowest_empty": -3.03}, "HSE06-D3(BJ)": {"highest_filled": -6.92, "lowest_empty": -2.55}}, "dipole_e_Å": 0.95, "positions_Å": "F41 10.88 7.76 13.83; F56 10.43 5.00 14.15; F62 8.52 6.98 13.79; Hf87 11.33 9.81 14.81; Hf98 9.94 6.59 15.45; C103 9.61 8.75 16.19; C104 9.75 8.19 17.61; H105 9.44 9.83 16.31; H106 8.62 8.47 15.77; H107 10.62 8.61 18.10; H108 8.85 8.36 18.21; H109 9.90 7.09 17.66; C110 8.46 5.30 16.41; C111 7.38 5.74 17.40; H112 9.04 4.47 16.84; H113 7.98 4.85 15.52; H114 6.84 6.63 17.05; H115 7.81 5.99 18.37; H116 6.63 4.96 17.57; C117 11.90 6.08 16.30; C118 12.71 6.75 17.41; H119 12.54 5.97 15.41; H120 11.70 5.03 16.59; H121 12.19 6.71 18.37; H122 12.90 7.81 17.19; H123 13.68 6.27 17.55"}, {"state": "C₂H₆", "formula": "C₂H₆", "bonded_neighbours_Å": {"H1": "C2 1.09"}, "bader_charges_e": {"H1": -0.02, "C2": 0.06}}, {"state": "HF", "formula": "HF", "bonded_neighbours_Å": {"H1": "F2 0.92"}, "bader_charges_e": {"H1": 0.72, "F2": -0.72}}, {"state": "the surface without its Hf atom and 4 F", "formula": "Hf₂₀F₈₀", "other_starts_relaxed_by_dft_lie_higher_by_eV": [0.06, 0.06, 0.12, 0.28], "bonded_neighbours_Å": {"F39": "Hf86 2.06, Hf93 2.19", "F60": "Hf91 1.89", "Hf86": "F40 1.87, F39 2.06, F75 2.07, F38 2.09, F29 2.10, F41 2.11, F4 2.19", "Hf85": "F17 2.03, F23 2.03, F69 2.04, F49 2.05, F10 2.07, F77 2.08, F63 2.14", "Hf91": "F60 1.89, F30 1.95, F72 2.06, F28 2.10, F66 2.12, F59 2.15, F26 2.18", "F54": "Hf88 1.89", "F77": "Hf85 2.08, Hf99 2.17", "Hf88": "F34 1.89, F54 1.89, F79 2.11, F19 2.13, F64 2.19, F72 2.19, F8 2.30"}, "gap_eV": {"r²SCAN+rVV10": 6.17, "HSE06-D3(BJ)": 7.77}, "dipole_e_Å": 0.2, "positions_Å": "F39 10.83 -3.71 14.05; F54 17.35 -6.09 15.37; F60 8.37 -4.95 13.74; F77 12.93 -8.37 13.70; Hf85 11.38 -7.84 12.42; Hf86 11.46 -1.85 14.67; Hf88 15.67 -5.58 14.66; Hf91 7.07 -4.49 12.45"}, {"state": "HfF(C₂H₅)₃", "formula": "HfC₆H₁₅F", "other_starts_relaxed_by_dft_lie_higher_by_eV": [0.0], "bonded_neighbours_Å": {"Hf1": "F2 1.90, C17 2.18, C3 2.20, C10 2.20, C18 2.83"}, "bader_charges_e": {"Hf1": 2.33, "F2": -0.72, "C3": -0.47, "C10": -0.47, "C17": -0.46}, "homo_lumo_gap_eV": {"r²SCAN+rVV10": 4.73, "HSE06-D3(BJ)": 5.68}, "positions_Å": "Hf1 7.96 7.98 8.67; F2 7.01 6.38 8.32; C3 7.67 8.47 10.79; C4 7.82 7.22 11.67; H5 6.69 8.94 10.96; H6 8.41 9.23 11.08; H7 7.06 6.48 11.44; H8 7.75 7.44 12.74; H9 8.79 6.73 11.51; C10 10.11 7.64 8.33; C11 10.65 8.17 6.99; H12 10.66 8.10 9.17; H13 10.30 6.56 8.41; H14 10.53 9.25 6.90; H15 11.71 7.96 6.86; H16 10.13 7.72 6.14; C17 7.36 9.68 7.44; C18 8.15 10.76 8.21; H19 6.30 9.95 7.35; H20 7.76 9.56 6.43; H21 9.10 10.39 8.62; H22 7.58 11.14 9.06; H23 8.42 11.61 7.59"}, {"state": "HfF₄", "formula": "HfF₄", "bonded_neighbours_Å": {"Hf1": "F5 1.89, F2 1.89, F4 1.89, F3 1.89"}, "bader_charges_e": {"Hf1": 2.78, "F5": -0.69}}, {"state": "Zn(C₂H₅)₂", "formula": "ZnC₄H₁₀", "bonded_neighbours_Å": {"Zn1": "C2 1.93, C9 1.93"}, "bader_charges_e": {"Zn1": 0.78, "C9": -0.31}}, {"state": "ZnF(C₂H₅)", "formula": "ZnC₂H₅F", "bonded_neighbours_Å": {"Zn1": "F2 1.74, C3 1.90"}, "bader_charges_e": {"Zn1": 0.99, "F2": -0.72, "C3": -0.27}}]}, "run_times": ["r²SCAN+rVV10 relaxation in our DFT code, with the learned potential PET-MAD choosing the steps, 19 runs (100 to 123 atoms): 50 to 381 s each on 16 vCPUs (AMD EPYC, Intel Xeon).", "r²SCAN+rVV10 single point in our DFT code, with a search for lower electronic states, 19 runs (100 to 123 atoms): 89 to 973 s each on 16 vCPUs (AMD EPYC, Intel Xeon).", "search for low forms with the learned potential PET-MAD and D3(BJ), 9 runs (100 to 123 atoms): 1,200 to 4,110 s each on 16 vCPUs (AMD EPYC, Intel Xeon).", "search for low forms with the learned potential PET-MAD and D3(BJ) (105 atoms): 1,984 s on 32 vCPUs (AMD EPYC).", "rev-vdW-DF2 single point in our DFT code, with a search for lower electronic states, 5 runs (100 to 123 atoms): 50 to 155 s each on 16 vCPUs (AMD EPYC, AMD EPYC 9755, Intel Xeon).", "RPBE single point in our DFT code, with a search for lower electronic states, 5 runs (100 to 123 atoms): 32 to 146 s each on 16 vCPUs (AMD EPYC, Intel Xeon).", "HSE06-D3(BJ) single point in our DFT code, with a search for lower electronic states (105 atoms): 20 s on one H200.", "ωB97M-V single point in our DFT code, with a search for lower electronic states (105 atoms): 47 s on one H200.", "HSE06-D3(BJ) single point in our DFT code, with a search for lower electronic states, 2 runs (117 to 123 atoms): 21 to 23 s each on one H100.", "ωB97M-V single point in our DFT code, with a search for lower electronic states, 2 runs (117 to 123 atoms): 62 to 72 s each on one H100.", "search for a molecule's low forms with the learned potential OrbMol-v2, 6 runs (2 to 23 atoms): 11 to 92 s each on 8 vCPUs (AMD EPYC, Intel Xeon).", "r²SCAN+rVV10 relaxation of a molecule in our DFT code, with the learned potential OrbMol-v2 choosing the steps, 7 runs (2 to 23 atoms): 12 to 111 s each on 16 vCPUs (AMD EPYC).", "r²SCAN+rVV10 single point of a molecule in our DFT code, with a search for lower electronic states, 5 runs (2 to 15 atoms): 32 to 57 s each on 8 vCPUs (AMD EPYC).", "rev-vdW-DF2 single point of a molecule in our DFT code, with a search for lower electronic states, 5 runs (2 to 15 atoms): 18 to 36 s each on 8 vCPUs (AMD EPYC).", "RPBE single point of a molecule in our DFT code, with a search for lower electronic states, 5 runs (2 to 15 atoms): 9 to 18 s each on 8 vCPUs (AMD EPYC).", "HSE06-D3(BJ) single point of a molecule in our DFT code, with a search for lower electronic states, 2 runs (2 to 8 atoms): 19 to 24 s each on 8 vCPUs (AMD EPYC).", "ωB97M-V single point of a molecule in our DFT code, with a search for lower electronic states, 2 runs (2 to 8 atoms): 65 to 66 s each on 8 vCPUs (AMD EPYC).", "HSE06-D3(BJ) single point in our DFT code, with a search for lower electronic states, 2 runs (100 atoms): 699 to 877 s each on 16 vCPUs (Intel Xeon).", "ωB97M-V single point in our DFT code, with a search for lower electronic states, 2 runs (100 atoms): 3,264 to 3,282 s each on 16 vCPUs (Intel Xeon).", "r²SCAN+rVV10 single point of a molecule in our DFT code, with a search for lower electronic states, 2 runs (23 atoms): 56 to 113 s each on 16 vCPUs (AMD EPYC, Intel Xeon).", "rev-vdW-DF2 single point of a molecule in our DFT code, with a search for lower electronic states (23 atoms): 48 s on 16 vCPUs (Intel Xeon).", "RPBE single point of a molecule in our DFT code, with a search for lower electronic states (23 atoms): 20 s on 16 vCPUs (AMD EPYC).", "HSE06-D3(BJ) single point of a molecule in our DFT code, with a search for lower electronic states, 4 runs (5 to 23 atoms): 10 to 14 s each on one H200.", "ωB97M-V single point of a molecule in our DFT code, with a search for lower electronic states, 3 runs (9 to 23 atoms): 15 to 25 s each on one H200.", "ωB97M-V single point of a molecule in our DFT code, with a search for lower electronic states (5 atoms): 17 s on one H100."]}